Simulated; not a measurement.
{"formula": "RbBiMgTe3", "space_group": "P2_1/m", "property": "band gap", "method": {"name": "HSE06, without phonons or spin–orbit coupling, but for the values that name the coupling", "program": "dft", "known_error": "In our tests on 56 compounds of Tl, Pb or Bi, HSE06 without spin–orbit coupling missed the measured gap by 0.5 eV on average, and was usually too wide."}, "notes": ["HSE06's band edges were sought on its k-mesh, at points where the ground state's bands lie at or near their edges, and where its own levels pointed to a narrower gap. So a place that symmetry doesn't fix is usually taken from those bands, and is only rough.", "The change that spin–orbit coupling makes to the gap is from HSE06 made self-consistent with it.", "In our tests on 16 gaps under 4 eV, HSE06 with the coupling was 0.2 eV narrower than measured on average, and it can be 1 eV narrower in an ionic crystal.", "Coordinates of k are in the reciprocal axes of the conventional cell."], "structure": {"cell": {"a": 9.887, "b": 4.551, "c": 10.591, "beta": 107.21}, "sites": [["Rb", "2e", 0.2067, 0.25, 0.245], ["Bi", "2e", 0.6699, 0.25, 0.1249], ["Mg", "2e", 0.0866, 0.25, 0.6118], ["Te", "2e", 0.1117, 0.25, 0.8794], ["Te", "2e", 0.5377, 0.25, 0.8346], ["Te", "2e", 0.7931, 0.25, 0.468]], "relaxed_in": "r²SCAN+rVV10", "starting_structure": "a calculated one from the Alexandria database"}, "values": {"band_gap_eV": 1.94, "gap_type": "indirect", "valence_top_at": "near k = (0, 0.18, 0.5)", "conduction_bottom_at": "zone-boundary point k = (0.5, 0, 0)", "least_direct_gap_eV": 2.21, "least_direct_gap_at": "zone-boundary point k = (0.5, 0, 0)", "band_gap_with_spin_orbit_eV": 1.19, "least_direct_gap_with_spin_orbit_eV": 1.29}, "ground_state": {"method": "r²SCAN+rVV10", "program": "dft", "energy_above_hull_meV_per_atom": 7, "band_gap_eV": 1.68, "band_gap_with_spin_orbit_eV": 1.01, "magnetic_order": "none"}, "run_times": {"this_property": ["HSE06 single point with band energies, 2 runs (12 atoms): 27 s (12 k-points, bands at 4 k-points) and 33 s (30 k-points, bands at 8 k-points) on 16 vCPUs (Intel Xeon).", "HSE06+SOC single point with band energies (12 atoms, 12 k-points, bands at 4 k-points): 73 s on 32 vCPUs (Intel Xeon).", "Together these used 55 vCPU-minutes."]}}